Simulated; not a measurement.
{"defect": "interstitial C", "place": "0.7 Å from the electrode's outer plane at interface 1", "stack": "monoclinic HfO₂(010) between TiN(001) electrodes with 7.5 more O per nm²", "series": ["Interstitial C, in a stack of monoclinic HfO₂(010) between TiN(001) electrodes with 7.5 more O per nm², by its depth", "Interstitials at interface 1, in a stack of monoclinic HfO₂(010) between TiN(001) electrodes with 7.5 more O per nm², by the element", "Interstitial C at the interface, for monoclinic HfO₂ between electrodes, by the electrode"], "model": "The clean cell has 304 atoms and an area of 107 Å², with sides of 10.6 and 10.7 Å. It repeats the electrode and the oxide with no vacuum, so it's a shorted capacitor with two interfaces, whose outer planes of metal are 21.9 Å apart. The electrode is 5 atomic planes of rock-salt TiN(001). It's strained by +2.5% and −3.0% in the plane, to fit the oxide, which has r²SCAN's lattice. The oxide has 8 O atoms beyond its formula for each interface. From interface 1 to 2, its planes of 8 cations have 16, 16, 16, 16, 16, 16, 16 and 16 O atoms before, between and after them. The learned potential PET-MAD annealed its faces from 2200 K, with springs that kept the electrode whole and the layers from mixing. r²SCAN took the lowest of 3 such stacks, tried 14 local disturbances on it (none of the last round lowered it by over 0.06 eV), and relaxed its atoms and period. It is one model, and a real interface has many structures.", "method": "Plane-wave PAW DFT, with waves that fade out about a cutoff of 510 eV and end at 561, a shifted 2×2×1 k-mesh and 0.2 eV of Gaussian smearing, extrapolated to none. The meta-GGA r²SCAN relaxed all the atoms. The screened hybrid HSE06, the meta-GGA LAK and the GGA PBEsol are single points on its structures. Each functional's last run had a search for lower electronic states, and a free spin unless a note says otherwise. A hybrid gives the oxide the widest gap of these, and is the least suited to the metal. The learned potential PET-MAD tried it in 14 voids of this region, and relaxed 30 more starts around the best. r²SCAN relaxed 6 of the resulting forms. Before r²SCAN's lowest form was chosen, another learned potential relaxed 64 distortions of the best so far, and r²SCAN relaxed 3 of the new forms that it gave. The lattice is the clean stack's. Every formation energy includes r²SCAN's step to a 4×4×1 mesh, which is −0.05 eV. The oxide's band edges are its bulk's in the same functional, lined up by the potential at its inner atoms. The cell is neutral, so any charge on the defect comes from the electrodes, whose Fermi level sets it. Every value is for this cell's 9.4 × 10¹³ defects per cm², with no correction to a lone defect. Inside the oxide that density favours smaller charges, lowers a positive defect's levels and raises a negative one's. No value has vibrations or temperature.", "known_errors": "Against 10 measured barriers for electrons, in stacks with stoichiometric interfaces, HSE06 was 1.34 eV off on average (42% of their size), mostly too low. That failed our check, as it did no better between like cases than predicting no change. Against 8 measured barriers for electrons, in stacks with oxidised interfaces, HSE06 was 0.80 eV off on average (25% of their size), mostly too low. That failed our check, as it did no better between like cases than predicting no change. A defect's shift of the barrier had the measured sign in 9 of 9 cases in HSE06, as a median over sites, though 7 of those medians were under 0.1 eV. No formation energy or size of a shift was checked. Where this model's barriers differ from a real gate's, a defect inside the oxide can take another charge there, and its energy differs by about its charge times that. In r²SCAN, doubling the cell's area (at one k-point) lowered the formation energies of charged defects inside the oxide by 0.07 to 0.21 eV in HfO₂ (four cases, averaging 3.5% of their mean size) and by 0.4 to 0.5 eV in SiO₂ (three, 23%). It moved two in amorphous Al₂O₃ by −0.1 and +0.7 eV, the second of which had rebuilt the small cell's glass, and two at an interface by up to 0.06 eV. A harder search, from other random starts, agreed within 0.02 eV in 22 of 23 sampled cases, and lowered one O vacancy in a glass by 1.4 eV (23%). Both used only PET-MAD. Further starts from another learned potential lowered 5 of 50 cases by over 0.1 eV, by a median of 0.4 eV (19%) and up to 4.8, and the method says whether this case had those. No search annealed, so a lower form can still be missed, above all in a glass.", "notes": ["The barrier's shift is this form's, and not the defect's in general. In r²SCAN another form, in which no atom has left its site, is 0.57 eV higher, and at this cell's density shifts it by −0.09 eV instead of +0.02."], "conventions": "A formation energy exchanges atoms with graphite. A solid element has its r²SCAN structure and no spin. Edges and peaks count from the Fermi level, and the near atoms' places from the defect, with z rising through the oxide from interface 1 to 2. The barrier runs from the Fermi level to the oxide's conduction edge. The bands' shift fades towards a far electrode because the two are shorted. The barrier's shift follows that of the bands back to the nearer interface, and a positive one raises the electrode's effective work function.", "formation_energy_eV": {"HSE06": 1.56, "LAK": 1.98, "r²SCAN": 1.72, "PBEsol": 1.26}, "electron_barrier_of_the_clean_interface_eV": {"HSE06": 2.23, "LAK": 2.04, "r²SCAN": 1.93, "PBEsol": 1.67}, "shift_of_that_barrier_eV": {"HSE06": 0.0, "LAK": 0.02, "r²SCAN": 0.02, "PBEsol": 0.02}, "agreement_of_the_functionals": {"formation_energy": "the same sign in all, with a spread of 0.72 eV, or 44% of its mean size", "shift_of_the_barrier": "within 0.02 eV of zero in all, with a spread of 0.02 eV"}, "relaxed_structure": {"r²SCAN": {"bonds_angstrom": {"C305": {"N108": 1.31, "O124": 1.33, "Ti119": 2.21, "Ti120": 2.51}}, "new_bonds_between_host_atoms_angstrom": {"Ti119–O289": 2.03, "Hf135–O291": 2.28}, "broken_bonds_angstrom": {"Ti103–O291": 3.03, "N107–Ti119": 3.53, "N108–Ti119": 3.32, "Ti119–O124": 2.82, "Ti120–O127": 3.5}, "largest_move_of_a_host_atom_angstrom": {"within 5 Å": 1.45, "beyond": 0.19}, "near_atoms_angstrom": {"C305": [0.0, 0.0, 0.0], "N108": [-0.79, 0.38, -0.98], "O124": [-0.2, 0.59, 1.18], "Ti119": [1.89, -1.09, 0.33], "Ti120": [-0.94, -2.16, -0.84], "Ti112": [-0.51, 2.52, -0.22], "O293": [2.33, 0.56, 0.98], "O291": [-1.18, -2.2, 1.09], "O127": [1.3, -1.8, 1.82], "N107": [1.65, 2.18, -0.96], "Hf135": [-0.25, -0.94, 2.75], "N117": [1.05, -2.58, -0.99], "Ti113": [-2.89, 0.69, -0.79], "Ti93": [-0.69, 0.18, -3.09], "O295": [-2.98, 0.51, 0.98], "N89": [1.32, -0.21, -3.13], "O125": [-1.53, 2.74, 1.38]}}}, "other_minima_without_the_electronic_search": {"r²SCAN": [{"eV_higher": 0.1, "bonded_to": "two Ti, one N and one O"}, {"eV_higher": 0.25, "bonded_to": "one N, one O and one Ti"}, {"eV_higher": 0.57, "bonded_to": "two O, one N and one Ti"}, {"eV_higher": 0.71, "bonded_to": "two Ti and one N"}, {"eV_higher": 0.81, "bonded_to": "three Ti and one N"}, {"eV_higher": 1.18, "bonded_to": "two O, one N and one Ti"}, {"eV_higher": 1.47, "bonded_to": "two Ti, one N and one O"}]}, "electrons": {"HSE06": {"oxide_edges_nearest_the_defect_in_the_clean_stack_eV": {"valence": -3.45, "conduction": 2.23}, "bader_electrons_gained_by_the_electrode": 0.77, "bader_charges": {"C305": 0.92, "N108": -1.63, "O124": -1.29, "Ti119": 2.24, "Ti120": 2.1}, "their_changes_from_the_clean_stack": {"N108": 0.04, "O124": 0.0, "Ti119": 0.0, "Ti120": -0.09}, "spin_on_the_near_atoms_muB": 0.0, "shift_of_the_oxide's_bands_eV_by_distance_from_that_interface": {"5 Å": -0.05, "8 Å": 0.0, "11 Å": 0.0, "14 Å": 0.0, "17 Å": -0.01}}, "LAK": {"oxide_edges_nearest_the_defect_in_the_clean_stack_eV": {"valence": -2.76, "conduction": 2.04}, "bader_electrons_gained_by_the_electrode": 0.78, "bader_charges": {"C305": 0.96, "N108": -1.66, "O124": -1.3, "Ti119": 2.23, "Ti120": 2.09}, "their_changes_from_the_clean_stack": {"N108": 0.0, "O124": -0.01, "Ti119": 0.02, "Ti120": -0.08}, "spin_on_the_near_atoms_muB": 0.0, "shift_of_the_oxide's_bands_eV_by_distance_from_that_interface": {"5 Å": -0.04, "8 Å": 0.02, "11 Å": 0.01, "14 Å": 0.01, "17 Å": 0.0}}, "r²SCAN": {"oxide_edges_nearest_the_defect_in_the_clean_stack_eV": {"valence": -2.65, "conduction": 1.93}, "bader_electrons_gained_by_the_electrode": 0.75, "bader_charges": {"C305": 0.93, "N108": -1.61, "O124": -1.27, "Ti119": 2.17, "Ti120": 2.03}, "their_changes_from_the_clean_stack": {"N108": 0.01, "O124": -0.01, "Ti119": 0.01, "Ti120": -0.08}, "spin_on_the_near_atoms_muB": 0.0, "shift_of_the_oxide's_bands_eV_by_distance_from_that_interface": {"5 Å": -0.04, "8 Å": 0.02, "11 Å": 0.01, "14 Å": 0.01, "17 Å": 0.0}}, "PBEsol": {"oxide_edges_nearest_the_defect_in_the_clean_stack_eV": {"valence": -2.3, "conduction": 1.67}, "bader_electrons_gained_by_the_electrode": 0.69, "bader_charges": {"C305": 0.84, "N108": -1.49, "O124": -1.21, "Ti119": 2.06, "Ti120": 1.92}, "their_changes_from_the_clean_stack": {"N108": 0.04, "O124": 0.0, "Ti119": 0.01, "Ti120": -0.08}, "spin_on_the_near_atoms_muB": 0.0, "shift_of_the_oxide's_bands_eV_by_distance_from_that_interface": {"5 Å": -0.03, "8 Å": 0.01, "11 Å": 0.01, "14 Å": 0.0, "17 Å": 0.0}}}, "run_times": ["survey of an interstitial's places with the learned potential PET-MAD (305 atoms): 299 s on 16 vCPUs (AMD EPYC).", "search of the defect's forms with the learned potential PET-MAD (305 atoms): 710 s on 16 vCPUs (AMD EPYC).", "relaxation with r²SCAN, 10 runs (304 to 305 atoms): 142 to 1,236 s each on 16 vCPUs (AMD EPYC, AMD EPYC 9755, Intel Xeon, Intel Xeon 6975P-C).", "single point with r²SCAN, 4 runs (304 to 305 atoms): 328 to 2,826 s each on 32 vCPUs (AMD EPYC, AMD EPYC 9755).", "relaxations with a learned potential, and not DFT (305 atoms): 18 s on one shared H100.", "single point with HSE06 (304 atoms): 545 s on one H200.", "run in the DFT code that needed a larger machine (305 atoms): 4,270 s on 60 vCPUs (Intel Xeon).", "single point with HSE06 (305 atoms): 967 s on one H100.", "single point with LAK, 2 runs (304 to 305 atoms): 719 to 2,361 s each on 32 vCPUs (AMD EPYC, AMD EPYC 9755).", "single point with PBEsol, 2 runs (304 to 305 atoms): 434 to 2,126 s each on 32 vCPUs (AMD EPYC, Intel Xeon)."]}